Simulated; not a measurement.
{"fragment": "Si", "formula": "Si", "covered_by": "C*, 14 in the cell, or 12.5 a nm²", "face": "Mo(110)", "about": "Part of a network of reactions for the thermal atomic layer deposition of Mo on itself. The slab was cut from the crystal at rev-vdW-DF2's lattice (a = 3.149 Å), and is 6.7 Å thick, with its lowest 50% of atoms held. In rev-vdW-DF2's tests of this slab with Cl, CO and an adatom, a finer k-mesh than the energies' moved an energy of adsorption by up to 0.03 eV (1.5%), a wider cell (where the site was the same) by 0.02 eV (0.8%), and more held layers by 0.02 eV (0.9%), where the percentages are of those energies' mean size. ", "method": "Plane-wave PAW DFT in our DFT code. rev-vdW-DF2 made the structures and vibrations, from starts that learned potentials proposed, and r²SCAN+rVV10, optB88-vdW and RPBE are single points on those structures. optB88-vdW is close kin to rev-vdW-DF2, so their agreement shows little. RPBE has no dispersion, so it binds large fragments too weakly, to the slab and to each other. A star marks what is adsorbed. Energies are electronic, with no zero-point energy unless they say so. PET-MAD ran with D3 dispersion. The slab is Mo64, with its lowest 32 atoms held, in a cell of 1.12 nm² by 22.5 Å, with a dipole correction. Its k-mesh is 2×2 shifted for structures and 3×3 for energies, which are extrapolated from a Gaussian smearing of 0.2 eV. Each energy had a search for lower electronic states. rev-vdW-DF2's also tested for a magnet, and the other methods have spin only where it found one. In a bond or a structure the slab's atoms are marked (s) and the layer's (l), and z is from the slab's highest atom under the layer alone. Atoms count as bonded within 1.22 times the sum of their covalent radii plus 0.1 Å, and hollows of different stacking aren't told apart. Wavenumbers are with the slab held still, so by the reduced mass the stretch of a bond to one of its atoms is too low, by up to about half where that atom is much the lighter. The layer is held still too, so the stretch of a heavy atom's bond to one of its light atoms can be several times too low. The layer's copies are spectators, and whatever the equation names is added to them. Every structure has that same count, which stay whole on the slab but are arranged anew, and its energy is taken against the layer alone, as its own search arranged it, which needn't be the lowest way. What is added can squeeze the spectators into the rest of a small cell, which can cost more than on a wide face at this coverage. Only a metal atom that is added, bare or in a complex, may bond to spectators, and not if one of its ligands is their like. Any other bond to one counts as another species, and so as another step. Whether such a layer would form, or last at a process's temperature, isn't tested here.", "the_layer_alone_in_rev-vdW-DF2": {"copies_by_their_bonds": {"C to 5 Mo": 6, "C to 3 Mo": 5, "C to 4 Mo": 2, "C to 6 Mo": 1}, "copies_under_a_slab_atom": 5, "it_rebuilds_the_face": "It moves atoms of the slab by up to about 1.6 Å."}, "known_errors": ["Against 9 binding energies of H, O and small molecules on Ru, Rh and Ir, derived from measurements, the mean absolute error was 0.33 eV (29% of the mean size) in rev-vdW-DF2, 0.49 (43%) in r²SCAN+rVV10, 0.33 (29%) in optB88-vdW and 0.29 (25%) in RPBE. In rev-vdW-DF2, all of them were too strong. RPBE's error is mostly that of NH₃ and two alkanes, which it binds too weakly or not at all. In rev-vdW-DF2, 7 differences between them of over 0.2 eV (0.61 on average) were 25% off, and 100% had the right sign. So rev-vdW-DF2 missed our pass mark (0.2 eV and 25%, with differences under 50% off and 85% right in sign). Trends between faces are barely tested. No measured case had a halogen, a precursor or a large ligand, or was on Mo or a compound.", "No measured case had B, Si, P, a bare cluster or a C–C scission, and the error in an energy of formation grows with each atom.", "That check is of clean faces. Among spectators only two values were checked, water's binding among O on Ru and CO's barrier to burning among O on Rh (with 0.44 of a layer, against the measured 0.5), and the mean absolute error was 0.18 eV (20% of the mean size) in rev-vdW-DF2, 0.33 (37%) in r²SCAN+rVV10, 0.18 (21%) in optB88-vdW and 0.27 (30%) in RPBE. These are too few for a pass.", "A lower arrangement may exist. A fragment that is no step's reactant has seldom had such a start.", "Of 161 random states and tops on covered faces, a search twice as long from another seed found one lower by over 0.1 eV for 29 (18%), by 1.12 eV at most, and only a higher one for 25. It found one for 1 of the 2 that had none.", "In 14 random cases with no spin in the narrower cells, VASP's r²SCAN+rVV10 gave the saddles' heights over their two ends within 0.008 eV of this program's on average (1.0% of their mean size), and 0.04 eV at worst."], "search": "The learned potential PET-MAD relaxed 72 starts, and then 32 changes to the lowest. Some were set aside, as it bonded to a spectator (34 starts); two spectators came within bonding distance (33 starts); one of the slab's atoms left its site (1 start). Another learned potential relaxed the lowest again. DFT relaxed 3 of the proposed structures.", "reaction": "SiH4(g) → Si* + 2 H2(g)", "its_energy_eV": {"covered": {"r²SCAN+rVV10": -1.96, "optB88-vdW": -1.72, "RPBE": -1.51, "signs": "agree"}, "clean": {"rev-vdW-DF2": -1.16, "r²SCAN+rVV10": -1.19, "optB88-vdW": -1.05, "RPBE": -0.89}}, "rise_from_the_clean_face_eV": {"r²SCAN+rVV10": -0.76, "optB88-vdW": -0.67, "RPBE": -0.62, "signs": "agree"}, "in_rev-vdW-DF2": {"bonded": "Si to 4 Mo", "bonded_on_the_clean_face": "Si to 4 Mo", "bonds_to_the_slab_Å": {"Si1–Mo(s)": [2.43, 2.46, 2.6, 2.63]}, "bader_charge_e": -0.42, "work_function_eV": {"the_layer_alone": 4.64, "with_it": 4.93}, "wavenumbers_cm-1": "184 297 365", "to_the_nearest_spectators_Å": ["Si1–C(l) 3.43", "Si1–C(l) 3.45", "Si1–C(l) 3.61"], "structure_Å": "Si1 0.00 0.00 1.00; Mo(s) -0.77 -0.97 -1.29; Mo(s) -1.75 1.40 0.07; Mo(s) 1.82 -1.34 0.02; Mo(s) 1.07 1.33 -1.01; C(l) 0.85 -2.28 -1.42; C(l) 2.53 -0.05 -1.35; C(l) -2.23 0.57 -1.78"}, "notes_on_the_results": {"doubts": ["Si*, with the layer, moves an atom of the slab by about 1.71 Å, so it doesn't simply lie on the face as that was cut."]}, "run_times": ["a search for a fragment's layers with the learned potential PET-MAD (82 atoms): 2,179 s on 16 vCPUs (AMD EPYC).", "anneals by molecular dynamics, and relaxations with a learned potential, and not DFT (78 atoms): 85 s on one shared H100.", "relaxations with a learned potential, and not DFT, 2 runs (78 to 79 atoms): 1 to 2 s each on one shared H100.", "rev-vdW-DF2 relaxation of a slab in our DFT code, 8 runs (78 to 79 atoms): 57 to 156 s each on 16 vCPUs (AMD EPYC, Intel Xeon).", "rev-vdW-DF2 single point on a slab in our DFT code, with a search for lower electronic states, 5 runs (78 to 79 atoms): 35 to 370 s each on 16 vCPUs (AMD EPYC, Intel Xeon).", "a search for a fragment's poses with the learned potential PET-MAD (65 atoms): 43 s on 16 vCPUs (AMD EPYC).", "a search for a fragment's poses among spectators with the learned potential PET-MAD (79 atoms): 319 s on 16 vCPUs (AMD EPYC).", "r²SCAN+rVV10 single point on a slab in our DFT code, with a search for lower electronic states, 3 runs (78 to 79 atoms): 105 to 221 s each on 16 vCPUs (AMD EPYC).", "optB88-vdW single point on a slab in our DFT code, with a search for lower electronic states, 3 runs (78 to 79 atoms): 38 to 76 s each on 16 vCPUs (AMD EPYC, Intel Xeon).", "RPBE single point on a slab in our DFT code, with a search for lower electronic states, 3 runs (78 to 79 atoms): 33 to 68 s each on 16 vCPUs (AMD EPYC, Intel Xeon).", "rev-vdW-DF2 force constants of an adsorbate by finite differences in our DFT code (79 atoms): 391 s on 16 vCPUs (Intel Xeon)."]}